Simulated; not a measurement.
{"formula": "Pb4IF7", "space_group": "Cmcm", "property": "phonon spectrum", "method": {"name": "harmonic phonons by finite displacements in r²SCAN", "program": "Our DFT code for the forces and phonopy 4.13 for the interpolation, with our own scripts for the force constants and sums", "known_error": "In our tests of r²SCAN, 11 of 136 crystals with a measured structure had an imaginary mode, and in 7 crystals whose lowest mode was at 20i to 73i cm⁻¹, VASP's lay within 9 cm⁻¹ of it."}, "notes": ["The force constants are from frozen waves at 6 distinct wavevectors, on a superlattice that is at least 12 Å across.", "The LO–TO splitting is from Born charges and ε∞ found by perturbation theory in our DFT code with r²SCAN.", "The optical frequencies at Γ are without the shift of the longitudinal modes.", "The zone's boundary is listed only where a wave doubles the cell.", "The dispersion's lines are in the reciprocal axes of the conventional cell, and run from Γ up to the wave that doubles the primitive cell. A point with * is interpolated, which is least sure for the lowest branches, and can make a real mode imaginary. At ζ = 0 the longitudinal modes have their shift for that direction.", "A negative frequency is an imaginary one.", "Wavevectors q are in the reciprocal axes of the conventional cell. After ≡ comes the shortest equivalent one.", "The vibrations are calculated without spin–orbit coupling, which can shift them with such heavy atoms.", "The remaining notes are on the crystal's structure and ground state.", "Without spin–orbit coupling, the gap in r²SCAN of a halide of Tl or Pb is typically about 10% too narrow.", "With spin–orbit coupling a gap in r²SCAN is usually too narrow, so it needn't be nearer the real one than the gap without."], "caution": "Some of these results are doubtful; see the notes after them.", "values": {"has_imaginary_modes": true, "most_imaginary_frequency_cm-1": -35, "most_imaginary_at": "Γ", "highest_frequency_cm-1": 376, "optical_frequencies_at_gamma_cm-1": [-35, 20, 22, 35, 36, 38, 41, 44, 49, 50, 50, 52, 56, 60, 64, 70, 70, 77, 79, 80, 84, 88, 90, 95, 95, 98, 99, 102, 103, 111, 117, 117, 122, 126, 128, 133, 144, 147, 154, 159, 174, 179, 180, 184, 188, 190, 190, 194, 200, 207, 207, 236, 247, 248, 257, 261, 261, 268, 271, 274, 280, 281, 281, 304, 323, 348, 356, 364, 368], "highest_longitudinal_frequency_at_gamma_cm-1": 376, "frequencies_at_zone_boundary_cm-1": {"q = (1, 0, 0) ≡ (0, 1, 0)": [-33, 11, 17, 19, 26, 27, 28, 29, 41, 44, 45, 50, 51, 51, 52, 52, 58, 70, 71, 77, 79, 80, 81, 86, 87, 92, 94, 95, 98, 100, 100, 103, 111, 116, 117, 121, 126, 128, 133, 144, 147, 153, 159, 174, 178, 180, 184, 190, 190, 191, 194, 200, 208, 236, 248, 248, 253, 256, 261, 268, 271, 274, 280, 281, 281, 299, 325, 344, 352, 356, 370, 375], "q = (1/2, 1/2, 0)": [-28, 18, 28, 37, 43, 45, 46, 48, 49, 49, 51, 52, 55, 57, 59, 59, 60, 61, 62, 68, 73, 74, 79, 82, 82, 85, 86, 95, 97, 97, 98, 106, 116, 124, 126, 136, 137, 137, 141, 152, 153, 157, 157, 159, 166, 185, 191, 192, 198, 201, 202, 204, 209, 227, 233, 233, 237, 242, 264, 267, 268, 272, 276, 291, 295, 311, 322, 331, 338, 358, 360, 361], "q = (1/2, 1/2, 1/2)": [4, 4, 33, 33, 41, 41, 42, 42, 44, 44, 51, 51, 52, 52, 55, 55, 65, 65, 67, 67, 74, 74, 80, 80, 91, 91, 98, 98, 104, 104, 107, 107, 121, 121, 126, 126, 131, 131, 142, 142, 153, 153, 166, 166, 175, 175, 188, 188, 197, 197, 209, 209, 217, 217, 225, 225, 249, 249, 254, 254, 281, 281, 283, 283, 309, 309, 318, 318, 338, 338, 352, 352], "q = (0, 0, 1/2)": [12, 12, 26, 26, 40, 40, 47, 47, 52, 52, 56, 56, 58, 58, 63, 63, 65, 65, 69, 69, 71, 71, 74, 74, 87, 87, 92, 92, 98, 98, 102, 102, 116, 116, 131, 131, 132, 132, 153, 153, 162, 162, 171, 171, 172, 172, 188, 188, 190, 190, 200, 200, 203, 203, 226, 226, 258, 258, 259, 259, 275, 275, 284, 284, 314, 314, 322, 322, 342, 342, 360, 360], "q = (1, 0, 1/2) ≡ (0, 1, 1/2)": [12, 12, 26, 26, 41, 41, 48, 48, 52, 52, 56, 56, 56, 56, 63, 63, 65, 65, 69, 69, 71, 71, 74, 74, 86, 86, 94, 94, 99, 99, 101, 101, 116, 116, 131, 131, 135, 135, 153, 153, 162, 162, 170, 170, 171, 171, 185, 185, 190, 190, 201, 201, 203, 203, 226, 226, 258, 258, 260, 260, 275, 275, 284, 284, 306, 306, 332, 332, 340, 340, 360, 360]}, "dispersion_cm-1": {"(ζ, 0, 0)": {"ζ = 0": [-35, 0, 0, 0, 22, 35, 36, 38, 41, 44, 44, 49, 50, 52, 52, 55, 60, 64, 70, 70, 79, 80, 83, 84, 88, 90, 95, 98, 99, 102, 103, 104, 117, 117, 122, 126, 128, 133, 139, 144, 154, 159, 174, 179, 180, 184, 188, 190, 190, 192, 200, 205, 207, 233, 236, 247, 248, 257, 261, 261, 268, 271, 274, 280, 281, 304, 323, 333, 348, 356, 364, 368], "ζ = 1/2*": [-28, 18, 28, 36, 44, 45, 46, 48, 49, 49, 51, 52, 55, 57, 59, 59, 61, 61, 62, 68, 73, 74, 79, 82, 82, 85, 86, 95, 97, 97, 98, 106, 116, 125, 126, 136, 137, 137, 141, 152, 153, 156, 157, 159, 166, 185, 190, 193, 197, 202, 202, 203, 209, 228, 232, 233, 237, 242, 264, 267, 268, 272, 276, 291, 295, 314, 318, 332, 338, 358, 360, 362], "ζ = 1": [-33, 11, 17, 19, 26, 27, 28, 29, 41, 44, 45, 50, 51, 51, 52, 52, 58, 70, 71, 77, 79, 80, 81, 86, 87, 92, 94, 95, 98, 100, 100, 103, 111, 116, 117, 121, 126, 128, 133, 144, 147, 153, 159, 174, 178, 180, 184, 190, 190, 191, 194, 200, 208, 236, 248, 248, 253, 256, 261, 268, 271, 274, 280, 281, 281, 299, 325, 344, 352, 356, 370, 375]}, "(0, ζ, 0)": {"ζ = 0": [-35, 0, 0, 0, 20, 22, 35, 36, 41, 44, 49, 50, 50, 52, 55, 55, 64, 70, 70, 70, 77, 79, 80, 87, 88, 90, 95, 95, 98, 99, 102, 103, 111, 117, 117, 122, 126, 128, 133, 144, 147, 154, 159, 174, 180, 180, 184, 188, 190, 190, 194, 200, 207, 236, 247, 248, 253, 257, 261, 268, 271, 274, 280, 281, 281, 299, 323, 347, 348, 358, 368, 376], "ζ = 1/2*": [-34, 8, 10, 17, 20, 24, 31, 34, 41, 44, 50, 50, 50, 52, 53, 53, 58, 70, 70, 77, 77, 79, 80, 86, 88, 91, 95, 95, 98, 100, 101, 103, 111, 117, 117, 121, 126, 128, 133, 144, 147, 153, 159, 174, 179, 180, 184, 189, 190, 191, 194, 200, 207, 236, 248, 248, 253, 257, 261, 268, 271, 274, 280, 281, 281, 299, 324, 345, 350, 357, 369, 376], "ζ = 1": [-33, 11, 17, 19, 26, 27, 28, 29, 41, 44, 45, 50, 51, 51, 52, 52, 58, 70, 71, 77, 79, 80, 81, 86, 87, 92, 94, 95, 98, 100, 100, 103, 111, 116, 117, 121, 126, 128, 133, 144, 147, 153, 159, 174, 178, 180, 184, 190, 190, 191, 194, 200, 208, 236, 248, 248, 253, 256, 261, 268, 271, 274, 280, 281, 281, 299, 325, 344, 352, 356, 370, 375]}, "(0, 0, ζ)": {"ζ = 0": [0, 0, 0, 20, 22, 24, 35, 36, 38, 41, 44, 50, 50, 50, 55, 56, 60, 64, 70, 70, 77, 79, 80, 84, 90, 92, 95, 95, 99, 102, 103, 111, 117, 117, 121, 122, 128, 128, 144, 147, 154, 159, 174, 179, 179, 180, 188, 190, 190, 194, 200, 207, 207, 220, 244, 247, 248, 257, 261, 261, 268, 271, 274, 281, 281, 304, 323, 334, 348, 356, 364, 368], "ζ = 1/4*": [11, 18, 20, 26, 30, 35, 39, 40, 46, 46, 52, 52, 53, 55, 55, 58, 60, 68, 68, 72, 75, 75, 79, 83, 88, 89, 91, 93, 93, 99, 100, 110, 118, 120, 129, 133, 134, 136, 137, 142, 151, 156, 169, 172, 175, 178, 181, 189, 196, 198, 203, 205, 208, 213, 227, 243, 252, 258, 259, 264, 269, 274, 283, 283, 298, 310, 316, 336, 341, 350, 361, 365], "ζ = 1/2": [12, 12, 26, 26, 40, 40, 47, 47, 52, 52, 56, 56, 58, 58, 63, 63, 65, 65, 69, 69, 71, 71, 74, 74, 87, 87, 92, 92, 98, 98, 102, 102, 116, 116, 131, 131, 132, 132, 153, 153, 162, 162, 171, 171, 172, 172, 188, 188, 190, 190, 200, 200, 203, 203, 226, 226, 258, 258, 259, 259, 275, 275, 284, 284, 314, 314, 322, 322, 342, 342, 360, 360]}}, "density_of_states": {"bin_width_cm-1": 20, "percent_of_modes": [2, 5, 14, 10, 9, 6, 6, 6, 5, 6, 5, 3, 4, 4, 4, 2, 3, 3, 1], "percent_imaginary": 0.8}, "mean_frequency_cm-1": null, "zero_point_energy_meV_per_atom": null, "vibrational_entropy_J_per_K_mol_atoms": null, "isochoric_heat_capacity_J_per_K_mol_atoms": null}, "structure": {"cell": {"a": 6.093, "b": 24.964, "c": 6.018}, "sites": [["Pb", "4c", 0, 0.0465, 0.25], ["Pb", "4c", 0, 0.4414, 0.25], ["Pb", "4c", 0, 0.6737, 0.25], ["Pb", "4c", 0, 0.848, 0.25], ["I", "4c", 0, 0.2502, 0.25], ["F", "4c", 0, 0.9387, 0.25], ["F", "8e", 0.2744, 0, 0], ["F", "16h", 0.2327, 0.3795, 0.5197]], "relaxed_in": "r²SCAN", "starting_structure": "a calculated one from the Materials Project"}, "ground_state": {"method": "r²SCAN", "program": "our DFT code", "energy_above_hull_meV_per_atom": 2, "magnetic_order": "none"}, "notes_on_the_results": {"notes": ["There are imaginary modes at 3 of the 6 wavevectors that were calculated. The lowest calculated mode is 35i cm⁻¹ at Γ. It has 79% of its kinetic energy on Pb and 17% on F, and moves the atoms mostly along c. F moves furthest. So the crystal would distort at 0 K, unless zero-point motion prevents it. Heat can make such a structure stable, which harmonic phonons can't show.", "The sums over the modes don't count as values, since they need every mode to be real. With every imaginary mode, which is 0.8% of all, taken as a real one of the same size, the sums over the zone give a mean frequency of 152 cm⁻¹, a zero-point energy of 28.2 meV per atom, and at 298 K an entropy of 40.1 and a heat capacity of 23.5 J/(K·mol of atoms)."]}, "run_times": {"this_property": ["Our DFT code, r²SCAN single point (24 atoms, 72 k-points): 43 s on 4 vCPUs (AMD EPYC).", "Our DFT code, r²SCAN single point, 94 runs: from 20 s (24 atoms, 72 k-points) to 86 s (48 atoms, 36 k-points) on 16 vCPUs, summing to 73 min.", "Our DFT code, r²SCAN DFPT permittivity and Born charges with their ground state (24 atoms, 20 k-points, further k-points of its own for the field's response): 36 s on 16 vCPUs (AMD EPYC).", "phonopy, phonon spectrum and thermal properties from given force constants (24 atoms): 6 s on 4 vCPUs (AMD EPYC).", "phonopy, phonon density of states from given force constants (24 atoms): 3 s on 4 vCPUs (AMD EPYC).", "phonopy, phonon dispersion from given force constants (24 atoms): 2 s on 4 vCPUs (AMD EPYC).", "Together these used 20 vCPU-hours."]}}